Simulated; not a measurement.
{"formula": "Ca5AgAu2", "space_group": "I4/mcm", "property": "orbital make-up of the electronic states", "method": {"name": "r²SCAN, with Löwdin's projections of the states", "program": "our DFT code", "known_error": "In our tests on 61 crystals, our DFT code and VASP agreed within 0.05 eV on a centre and 1 point on a share nine times in ten, but another choice of orbitals often changes a share by 10 to 60% of itself, and typically moves a centre by 0.1 eV, or by 0.3 for an early metal's d and 0.7 for a metal's p."}, "notes": ["Our DFT code projects the states on free atoms' orbitals, made orthogonal by Löwdin's method, and our own script averages over energy, so counts and shares are approximate.", "A shell's centre is the mean energy of the middle 80% of its filled states, over all its element's atoms, and its marks are the means around their 10% and 90% points. Its count includes its share of the bonds, so a formally empty shell has one too.", "Energies are from the Fermi level, and states are counted down to −12 eV. A shell may have gaps between its marks, so its centre is a mean and needn't be a level. Weight in a distant band can pull a mark far out, and the centre too.", "Densities of states are of both spins, and are converged to about 5%, except beside narrow peaks and in dips. Those at the Fermi level are averaged over about 0.1 eV, so beside a steep edge they take in its tail.", "The empty d shell of Ca is projected on for the shares, and not for the counts.", "The d shell of Ca is wide enough to take in part of the neighbours' states, so its weight at the Fermi level can be too high.", "These states are calculated without spin–orbit coupling, which would split Au 5d."], "caution": "Some of these results are doubtful; see the notes after them.", "values": {"filled_shells": {"Ag 4d": {"electrons_per_atom": 9.9, "centre_eV": -4.79, "lower_mark_eV": -4.9, "upper_mark_eV": -4.7}, "Au 5d": {"electrons_per_atom": 9.8, "centre_eV": -4.97, "lower_mark_eV": -5.5, "upper_mark_eV": -4.4}}, "states_at_the_fermi_level_per_eV_per_atom": 0.59, "mean_states_per_eV_per_atom_in_ranges_from_the_fermi_level": {"−1.5 to 0 eV": 0.44, "−0.3 to 0 eV": 0.54, "0 to 0.3 eV": 0.63, "0 to 1.5 eV": 0.92}, "shares_at_the_fermi_level_percent": {"Ca 3d": 53, "Au 5d": 2, "Ag 4d": 1, "the rest": 45}, "states_at_the_fermi_level_per_eV_per_atom_of_its_element": {"Ca 3d": 0.5, "Ag 4d": 0.029, "Au 5d": 0.036}}, "structure": {"cell": {"a": 7.904, "c": 14.632}, "sites": [["Ca", "4c", 0, 0, 0], ["Ca", "16l", 0.1676, 0.6676, 0.1414], ["Ag", "4a", 0, 0, 0.25], ["Au", "8h", 0.3701, 0.8701, 0]], "relaxed_in": "r²SCAN", "starting_structure": "a calculated one from the Alexandria database"}, "ground_state": {"method": "r²SCAN", "program": "our DFT code", "energy_above_hull_meV_per_atom": 0, "magnetic_order": "none"}, "notes_on_the_results": {"notes": ["Within 1.5 eV of the Fermi level the density of states, per eV and atom and averaged over about 0.1 eV, is highest (1.46) at +0.95 eV. It stays above half of that from +0.43 to +1.38 eV. Within 1.5 eV of the Fermi level it is lowest (0.16) at the upper end of that range.", "The rest of the states lies in shells that aren't named, such as most elements' outer s, or in no orbital, as between the atoms. At the Fermi level it is so large that the named shells are a poor description. Most metals' empty p shells aren't projected on, so their neighbours' counts and shares take in part of that weight."]}, "run_times": {"this_property": ["Our DFT code, r²SCAN single point with density of states, 2 runs (16 atoms, 5×5×5 k-mesh, 10×10×10 k-mesh for the density of states): 40 to 55 s each on 16 vCPUs (AMD EPYC).", "Of these, the runs added for the analysis of the shells (methods run: r²SCAN) used 11 vCPU-minutes.", "Of these, the runs added for the analysis of the Fermi level (methods run: r²SCAN) used 15 vCPU-minutes.", "A calculation may also rest on runs that weren't added for it."]}}